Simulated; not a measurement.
{"formula": "Nb2Rh2In", "space_group": "P4/mbm", "property": "plasma frequency and Fermi velocity", "method": {"name": "r²SCAN", "program": "The DFT code and BoltzTraP2 26.3.1", "known_error": "In our tests on 28 metals, its plasma frequencies missed the measured ones by 13% in the median and were mostly too high, most of all in the magnets Fe and FeSn, at 1.7 and 2.6 times the measured."}, "notes": ["BoltzTraP2 interpolated the bands from 784 irreducible k-points. The sums over the Fermi surface are at 300 K, without spin–orbit coupling. The plasma frequency is Drude's, unscreened. All electrons are taken to have one mean free path λ, which isn't calculated. Correlations that make electrons heavier are left out."], "structure": {"cell": {"a": 7.603, "c": 2.964}, "sites": [["Nb", "4g", 0.1657, 0.6657, 0], ["Rh", "4h", 0.3719, 0.8719, 0.5], ["In", "2b", 0, 0, 0.5]], "relaxed_in": "r²SCAN", "starting_structure": "a calculated one from the Alexandria database"}, "values": {"plasma_frequency_eV": 3.69, "rms_fermi_velocity_1e5_m_per_s": 3.93, "resistivity_times_mean_free_path_1e-16_ohm_m2": 15.1, "lowest_plasma_frequency_eV": 3.58, "highest_plasma_frequency_eV": 3.92, "resistivity_times_mean_free_path_along_best_axis_1e-16_ohm_m2": 12.9, "resistivity_times_mean_free_path_along_worst_axis_1e-16_ohm_m2": 16.4}, "ground_state": {"method": "r²SCAN", "program": "dft", "energy_above_hull_meV_per_atom": 46, "magnetic_order": "none"}, "notes_on_the_results": {"notes": ["The plasma frequency is 3.58 eV in the ab plane and 3.92 along c, with a root mean square of 3.69. On their own k-mesh, these sums have 0.58 states per eV and atom at the Fermi level.", "The resistivity times λ is 16.4 × 10⁻¹⁶ Ω m² in the ab plane and 12.9 along c, with a harmonic mean of 15.1."]}, "run_times": {"this_property": ["r²SCAN single point with band energies (10 atoms, 252 k-points, bands at 60 k-points): 15 s on 4 vCPUs (AMD EPYC).", "r²SCAN single point with band energies, 6 runs (10 atoms, 252 k-points): from 9 s (bands at 130 k-points) to 24 s (bands at 784 k-points) on 16 vCPUs (AMD EPYC), summing to 87 s.", "BoltzTraP2, band interpolation and Boltzmann transport, 4 runs (10 atoms, 7 bands): from 4 s (60 irreducible k-points) to 8 s (784 irreducible k-points) on 4 vCPUs (Intel Xeon), summing to 22 s.", "Together these used 26 vCPU-minutes."]}}